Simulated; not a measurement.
{"formula": "TlBa2PrCu2O7", "space_group": "P4/mmm", "property": "lattice thermal conductivity", "of": {"temperature_K": 300}, "method": {"name": "harmonic phonons by finite displacements in r²SCAN", "program": "Our DFT code for the forces and phonopy 4.13 for the interpolation, with our own scripts for the force constants and sums", "known_error": "In our tests of r²SCAN, 11 of 136 crystals with a measured structure had an imaginary mode, and in 7 crystals whose lowest mode was at 20i to 73i cm⁻¹, VASP's lay within 9 cm⁻¹ of it."}, "notes": ["The vibrations are calculated without spin–orbit coupling, which can shift them with such heavy atoms.", "Our tests of these vibrations against measurement had no crystal with a partly filled 4f shell in the core.", "The remaining notes are on the crystal's structure and ground state.", "Pr is calculated as trivalent, with its 4f electrons held in the core, so their moment and levels are left out. Its PAW file is pslibrary's, regenerated with an added f projector that was set by agreement with VASP.", "Pr's filled 4f level can really lie above the anions' bands, and narrow the gap greatly.", "The ground state's values with spin–orbit coupling are our DFT code's without it, plus the changes that VASP finds in r²SCAN, since our DFT code can't add it with our PAW files that hold 4f electrons in the core.", "r²SCAN can choose the wrong magnetic order, or give one to a crystal that really has none."], "caution": "Some of these results are doubtful; see the notes after them.", "structure": {"cell": {"a": 3.892, "c": 12.68}, "sites": [["Tl", "1a", 0, 0, 0], ["Ba", "2h", 0.5, 0.5, 0.2034], ["Pr", "1d", 0.5, 0.5, 0.5], ["Cu", "2g", 0, 0, 0.3638], ["O", "1c", 0.5, 0.5, 0], ["O", "2g", 0, 0, 0.1636], ["O", "4i", 0, 0.5, 0.3771]], "relaxed_in": "r²SCAN", "starting_structure": "a calculated one from the Open Quantum Materials Database"}, "values": {"conductivity_W_per_m_K": null}, "ground_state": {"method": "r²SCAN", "program": "our DFT code", "energy_above_hull_meV_per_atom": 0, "magnetic_order_without_4f_moments": "antiferromagnetic"}, "notes_on_the_results": {"notes": ["No conductivity was calculated, since the Boltzmann equation needs every phonon to be real.", "There are imaginary modes at 6 of the 6 wavevectors that were calculated. The lowest calculated mode is 152i cm⁻¹ at Z. It has 81% of its kinetic energy on O and 19% on Tl, and moves the atoms mostly perpendicular to c. O moves furthest. So the crystal would distort at 0 K, unless zero-point motion prevents it. Heat can make such a structure stable, which harmonic phonons can't show.", "The remaining notes are on the crystal's structure and ground state.", "Without a U, the gap in r²SCAN of a compound with moments on an open d shell can be several times too narrow."]}, "run_times": {"this_property": ["Our DFT code, r²SCAN single point, 43 runs (spin-polarised): from 29 s (26 atoms, 128 k-points) to 3.6 min (52 atoms, 64 k-points) on 16 vCPUs (AMD EPYC), summing to 92 min.", "Our DFT code, PBEsol+U single point, 3 runs (26 atoms, spin-polarised): from 37 s (32 k-points) to 89 s (100 k-points) on 4 vCPUs (AMD EPYC), summing to 3.0 min.", "Our DFT code, PBEsol+U single point (26 atoms, 128 k-points, spin-polarised): 28 s on 16 vCPUs (AMD EPYC).", "Our DFT code, PBEsol+U search for the lowest filling of the orbitals (26 atoms, 8 k-points, spin-polarised, light settings): 3.3 min on 4 vCPUs (AMD EPYC).", "Our DFT code, PBEsol+U relaxation (26 atoms, 64 k-points, spin-polarised, 8 steps): 2.5 min on 16 vCPUs (AMD EPYC).", "Our DFT code, PBEsol+U single point with band energies, 2 runs (26 atoms, 100 k-points, spin-polarised): 27 s (bands at 31 k-points) and 29 s (bands at 59 k-points) on 16 vCPUs (AMD EPYC).", "Our DFT code, PBEsol+U DFPT permittivity and Born charges with their ground state (26 atoms, 100 k-points, 400-point k-mesh for the field's response in a reduced basis, spin-polarised): 9.9 min on 16 vCPUs (AMD EPYC).", "phonopy, phonon spectrum and thermal properties from given force constants (13 atoms): 2 s on 4 vCPUs (AMD EPYC).", "phonopy, phonon density of states from given force constants (13 atoms): 2 s on 4 vCPUs (AMD EPYC).", "Together these used 29 vCPU-hours."]}}